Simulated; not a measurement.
{"formula": "K3Er2YS6", "space_group": "C2/m", "property": "band gap", "method": {"name": "HSE06, without phonons or spin–orbit coupling", "program": "our DFT code", "known_error": "In our tests on six semiconductors with 4f electrons in the core, HSE06's gap was narrower than the measured one, mostly an edge of absorption, by 0.35 eV on average and by up to 0.6."}, "notes": ["HSE06's band edges were sought on its k-mesh, at points where the ground state's bands lie at or near their edges, and where its own levels pointed to a narrower gap. So a place that symmetry doesn't fix is usually taken from those bands, and is only rough.", "Real 4f levels can lie within the gap, and absorb light below it.", "Coordinates of k are in the reciprocal axes of the conventional cell.", "The remaining notes are on the crystal's structure and ground state.", "Er is calculated as trivalent, with its 4f electrons held in the core, so their moment and levels are left out. Its PAW file is pslibrary's, regenerated with an added f projector that was set by agreement with VASP."], "structure": {"cell": {"a": 6.916, "b": 11.981, "c": 7.62, "beta": 107.62}, "sites": [["K", "2a", 0, 0, 0], ["K", "4g", 0, 0.3338, 0], ["Er", "4h", 0, 0.1667, 0.5], ["Y", "2d", 0, 0.5, 0.5], ["S", "4i", 0.2316, 0, 0.7029], ["S", "8j", 0.2357, 0.332, 0.7031]], "relaxed_in": "r²SCAN+rVV10", "starting_structure": "a calculated one from the Alexandria database"}, "values": {"band_gap_eV": 3.27, "gap_type": "indirect", "valence_top_at": "Γ", "conduction_bottom_at": "zone-boundary point k = (0, 1, 0)", "least_direct_gap_eV": 3.71, "least_direct_gap_at": "near k = (0, 0.89, 0)"}, "ground_state": {"method": "r²SCAN+rVV10", "program": "our DFT code", "energy_above_hull_meV_per_atom": 0, "band_gap_eV": 2.66, "magnetic_order_without_4f_moments": "none"}, "run_times": {"this_property": ["Our DFT code, HSE06 single point with band energies (12 atoms, 36 k-points, bands at 4 k-points): 61 s on 16 vCPUs (AMD EPYC)."]}}